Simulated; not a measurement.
{"subject": "A step of wet etching: the Si–N bond of Si(OPO(OH)₂)(OH)₂–NHSiH₃, attacked in water by HF₂⁻, with 3 further water molecules", "context": "The cluster is a free molecule that stands for one site of nitride in phosphoric acid, with no lattice to hold it. The etchant is met in buffered and dilute HF. Clusters and etchants are crossed systematically, so this needn't be a workable etch, and one step's rate isn't a film's etch rate.", "cluster_smiles": "O=P(O)(O)O[Si:1](O)(O)[NH:2][SiH3]", "etchant_smiles": "[F-:3].F", "numbered_atoms": "1 is the centre, 2 leaves it, and 3 or an atom like it attacks. Protons on N, O, S and halogens are free to move, so the names are of the starting forms.", "total_charge": -1, "method": {"search": "A learned potential (OrbMol-v2), with a correction for the solvent that we fitted to DFT, searched at random for the complexes, intermediates and saddles, with protons passing directly or by way of the other molecules. It kept only paths on which the named etchant breaks the named bond, though a water may bind the centre too, and which leave the cluster's other bonds whole. So an attack by another of the molecules, on another bond or on a capping group may be faster. Most of that search ran on a quicker network that we taught to copy the potential, which then refined the lowest. All structures are closed shells, so no path by way of radicals, or of the solid's own electrons and holes, was searched.", "structures_and_vibrations": "B3LYP-D4 in PySCF, in a C-PCM continuum of water with SMD's radii (but at least 2 Å for metals), then converged the lowest candidates, followed each saddle downhill to both its ends by relaxations in short steps, and gave the vibrations, by differences of its forces. Its basis is def2-SVP on H to F, and def2-TZVP on heavier atoms without the main groups' f functions, with diffuse functions on N, chalcogens and halogens. Every structure, vibration and energy here is from DFT or beyond. ", "energies": "Final energies are single points by PySCF, in the def2-TZVPD basis with density fitting, in SMD's continuum of water at 25 °C, with SMD18's radii for Br and I and at least 2 Å for each metal. Elements past Kr have def2's scalar-relativistic core potentials, and there is no other relativity, no spin–orbit coupling and no counterpoise correction. The second continuum is C-PCM, with 1.2 times the van der Waals radii (1.32 Å for H, and at least 2.4 Å for metals) and no surface tensions. The values in a vacuum are on the same structures. There most ions with two or more negative charges don't bind their last electrons, which only the basis holds in. CCSD(T) is a composite estimate of its basis limit in a vacuum, with ωB97M-V's solvation energy added: Hartree–Fock in quadruple zeta, MP2's correlation extrapolated from triple and quadruple zeta (both by PySCF), and Psi4's DLPNO-CCSD(T) less its local MP2 in triple zeta, with its normal cut-offs, but for a tight one on pairs and looser ones on triples. The bases are jun-cc-pV(n+d)Z for H, B to F and Al to Cl, cc-pwCVnZ for the d block, and aug-cc-pwCVnZ less its highest diffuse shell for the heavier p block, with core potentials from Cu on. The d block's outer cores and the heavier p block's d shells are correlated, and other cores are frozen. On 14 small reactions of ours, the local approximation was 0.014 eV (0.6% of their mean size) from canonical CCSD(T) on average, and at most 0.04 eV (3%), and bound every complex a little too weakly.", "charges_and_bond_orders": "Charges, Wiberg's bond orders (both in intrinsic atomic orbitals) and frontier levels are ωB97M-V's in SMD. Atoms are numbered by their lines in that point's own structure, and angles are in degrees.", "free_energies": "A free energy adds to each method's energy the zero-point and thermal terms of a rigid rotor and harmonic oscillator, with Grimme's free-rotor entropy for soft modes, at 1 mol/L. Each state is the lowest arrangement that was found for it, with no symmetry number or entropy of conformers, so values are for one bond. Changes of conformer and of hydrogen bonds, the moves of protons away from an intermediate's centre or within the reactants' and products' complexes, and a metal's uptake of water are all taken to be fast.", "barriers_and_rates": "The barrier is the largest rise in free energy along the path, from the separate reactants, their complex, or any intermediate that is reached before that rise's top. B3LYP-D4, with estimated thermal terms, judges which minima off the path are so reached. But where such a minimum seemed deep enough to raise the barrier, and its way in lay within about 30 kJ/mol of that top, ωB97M-V at 25 °C settles it for all methods. Every method's barrier is along the path that is lowest by ωB97M-V, which needn't be its own lowest. Rates are Eyring's, with no tunnelling or recrossing. The continuum is that of pure water at 25 °C at every temperature, which is a rough stand-in for a hot or concentrated bath, and its own entropy is counted in the energy. Bringing molecules together costs a gas's entropy here, so a barrier from the separate reactants probably grows too fast with temperature, by roughly 15 kJ/mol in 100 K, and these rates give no reliable activation energy."}, "known_errors": "These calculations missed their check against measurements, in every method. On 31 measured rates of molecules in water, ωB97M-V's barriers are 13 kJ/mol (17%) off on average, which is over a hundredfold in rate. It orders 49 of 53 clearly different pairs of molecules' rates rightly, but its differences are about as far off as the measured ones are large. Against 19 etch rates of Si, Ge and their compounds, each taken as one site's barrier, it's 27 kJ/mol (30%) off, and orders only 16 of 21 clear pairs rightly, so it doesn't predict selectivities. Its 22 activation energies are 30 kJ/mol (51%) too low on average. No molecule tested an oxidation, fluoride's attack on Si, or any bond of Si or Ge but Si–O, and nothing tested HfO₂, ZrO₂, a low-k film or any III–V compound but AlN. For Si–N bonds, ωB97M-V's barriers are 38 kJ/mol (40%) too low on average against six etch rates of silicon nitride, and they wrongly make it faster than silica in dilute HF. In our own tests, three new searches in place of the one, with an earlier and less thorough way of following them up, moved 102 barriers by 4 kJ/mol (6%) on average, 13 of them by over 10, and by at most 26. Converging and vibrating the structures again in a triple-zeta basis on every atom moved 21 smaller cases' barriers by 1.2 kJ/mol (1.4%) on average, and by at most 4. The forces leave out the grid's response. Adding it, on a finer grid, moved 34 structures' free energies by 0.3 kJ/mol on average (0.4% of a typical barrier), and by at most 3.", "separate_reactants": {"about": "The zero of every level is the cluster alone at 1 mol/L, and the etchant together with its waters at 1 mol/L, each in the continuum. The etchant's waters are arranged as in a further search, for forms with fewer hydrogen bonds, whose softer vibrations lower the free energy. ", "cluster": {"centre": "Si6", "centre's_charge": 1.92, "centre's_neighbours": [{"atoms": "Si6–N9", "group": "NH(Si), which leaves", "length_ang": 1.685, "bond_order": 0.82, "charge": -1.21, "hydrogen_bonds_accepted": 0}, {"atoms": "Si6–O5", "group": "O(P)", "length_ang": 1.676, "bond_order": 0.62, "charge": -0.97, "hydrogen_bonds_accepted": 0, "angle_from_the_leaving_atom": 114}, {"atoms": "Si6–O7", "group": "OH", "length_ang": 1.639, "bond_order": 0.74, "charge": -0.89, "hydrogen_bonds_accepted": 1, "angle_from_the_leaving_atom": 113}, {"atoms": "Si6–O8", "group": "OH", "length_ang": 1.624, "bond_order": 0.79, "charge": -0.9, "hydrogen_bonds_accepted": 0, "angle_from_the_leaving_atom": 107}], "highest_filled_eV": -10.214, "lowest_empty_eV": 0.597}, "etchant_with_its_waters": {"molecules": "HF₂⁻ + 3 H₂O", "highest_filled_eV": -11.33, "imaginary_modes_counted_as_real_per_cm": ["52i"]}}, "mechanism": "associative: the centre takes a new group, and the bond breaks afterwards", "lowest_path_found": [{"point": "the reactants' complex", "molecules": "Si₂H₈PNO₆ + HF₂⁻ + 3 H₂O", "free_energy_at_25_C_kJ_per_mol": {"ωB97M-V": -14.0, "PBE0-D3(BJ)": -26.0, "r²SCAN-D4": -30.9, "LC-ωPBE-D3(BJ)": -12.4, "ωB97M-V in C-PCM": -19.5}, "energy_without_thermal_terms_by_ωB97M-V_kJ_per_mol": -95.1, "centre": "Si6", "centre's_charge": 1.9, "centre's_neighbours": [{"atoms": "Si6–N9", "group": "NH(Si), which leaves", "length_ang": 1.693, "bond_order": 0.81, "charge": -1.2, "hydrogen_bonds_accepted": 0}, {"atoms": "Si6–O5", "group": "O(P)", "length_ang": 1.661, "bond_order": 0.63, "charge": -0.98, "hydrogen_bonds_accepted": 0, "angle_from_the_leaving_atom": 103}, {"atoms": "Si6–O7", "group": "OH", "length_ang": 1.627, "bond_order": 0.79, "charge": -0.92, "hydrogen_bonds_accepted": 0, "angle_from_the_leaving_atom": 113}, {"atoms": "Si6–O8", "group": "OH", "length_ang": 1.637, "bond_order": 0.75, "charge": -0.9, "hydrogen_bonds_accepted": 1, "angle_from_the_leaving_atom": 111}]}, {"point": "saddle 1", "what": "Between the two ends of its descents, Si6–F11 forms and H25 moves from F11 to F12.", "unstable_mode_per_cm": "136i", "that_mode_mostly_changes": ["Si6–F11"], "free_energy_at_25_C_kJ_per_mol": {"ωB97M-V": 9.1, "PBE0-D3(BJ)": 5.8, "r²SCAN-D4": -2.5, "LC-ωPBE-D3(BJ)": 13.6, "ωB97M-V in C-PCM": 5.1}, "energy_without_thermal_terms_by_ωB97M-V_kJ_per_mol": -70.5, "centre": "Si6", "centre's_charge": 1.87, "centre's_neighbours": [{"atoms": "Si6–N9", "group": "NH(Si), which leaves", "length_ang": 1.704, "bond_order": 0.79, "charge": -1.2, "hydrogen_bonds_accepted": 0}, {"atoms": "Si6–O5", "group": "O(P)", "length_ang": 1.69, "bond_order": 0.59, "charge": -0.98, "hydrogen_bonds_accepted": 0, "angle_from_the_leaving_atom": 98}, {"atoms": "Si6–O7", "group": "OH", "length_ang": 1.646, "bond_order": 0.75, "charge": -0.91, "hydrogen_bonds_accepted": 0, "angle_from_the_leaving_atom": 121}, {"atoms": "Si6–O8", "group": "OH", "length_ang": 1.654, "bond_order": 0.71, "charge": -0.88, "hydrogen_bonds_accepted": 1, "angle_from_the_leaving_atom": 118}, {"atoms": "Si6–F11", "group": "F", "length_ang": 2.306, "bond_order": 0.17, "charge": -0.63, "hydrogen_bonds_accepted": 1, "angle_from_the_leaving_atom": 81}], "other_changing_bonds": [{"atoms": "F11–H25", "length_ang": 1.242, "bond_order": 0.32}, {"atoms": "F12–H25", "length_ang": 1.06, "bond_order": 0.49}]}, {"point": "intermediate 1", "what": "an adduct", "molecules": "Si₂H₈PNO₆F⁻ + HF + 3 H₂O", "free_energy_at_25_C_kJ_per_mol": {"ωB97M-V": -24.5, "PBE0-D3(BJ)": -29.4, "r²SCAN-D4": -37.5, "LC-ωPBE-D3(BJ)": -20.4, "ωB97M-V in C-PCM": -34.7}, "energy_without_thermal_terms_by_ωB97M-V_kJ_per_mol": -111.4, "centre": "Si6", "centre's_charge": 1.87, "centre's_neighbours": [{"atoms": "Si6–N9", "group": "NH(Si), which leaves", "length_ang": 1.725, "bond_order": 0.76, "charge": -1.19, "hydrogen_bonds_accepted": 0}, {"atoms": "Si6–O5", "group": "O(P)", "length_ang": 1.814, "bond_order": 0.45, "charge": -0.97, "hydrogen_bonds_accepted": 0, "angle_from_the_leaving_atom": 88}, {"atoms": "Si6–O7", "group": "OH", "length_ang": 1.689, "bond_order": 0.67, "charge": -0.88, "hydrogen_bonds_accepted": 1, "angle_from_the_leaving_atom": 122}, {"atoms": "Si6–O8", "group": "OH", "length_ang": 1.69, "bond_order": 0.66, "charge": -0.88, "hydrogen_bonds_accepted": 1, "angle_from_the_leaving_atom": 122}, {"atoms": "Si6–F11", "group": "F", "length_ang": 1.729, "bond_order": 0.48, "charge": -0.66, "hydrogen_bonds_accepted": 0, "angle_from_the_leaving_atom": 92}]}, {"point": "saddle 2", "what": "Between the two ends of its descents, H16 moves from O14 to O13, H18 moves from O4 to F12 and H25 moves from O13 to N9.", "unstable_mode_per_cm": "456i", "that_mode_mostly_changes": ["N9–H25", "O13–H25"], "free_energy_at_25_C_kJ_per_mol": {"ωB97M-V": 7.3, "PBE0-D3(BJ)": -5.9, "r²SCAN-D4": -18.6, "LC-ωPBE-D3(BJ)": 6.4, "ωB97M-V in C-PCM": 9.5}, "energy_without_thermal_terms_by_ωB97M-V_kJ_per_mol": -80.7, "centre": "Si6", "centre's_charge": 1.87, "centre's_neighbours": [{"atoms": "Si6–N9", "group": "NH(Si), which leaves", "length_ang": 1.794, "bond_order": 0.62, "charge": -1.11, "hydrogen_bonds_accepted": 1}, {"atoms": "Si6–O5", "group": "O(P)", "length_ang": 1.785, "bond_order": 0.5, "charge": -1.0, "hydrogen_bonds_accepted": 0, "angle_from_the_leaving_atom": 89}, {"atoms": "Si6–O7", "group": "OH", "length_ang": 1.661, "bond_order": 0.74, "charge": -0.93, "hydrogen_bonds_accepted": 0, "angle_from_the_leaving_atom": 119}, {"atoms": "Si6–O8", "group": "OH", "length_ang": 1.684, "bond_order": 0.68, "charge": -0.87, "hydrogen_bonds_accepted": 1, "angle_from_the_leaving_atom": 120}, {"atoms": "Si6–F11", "group": "F", "length_ang": 1.731, "bond_order": 0.46, "charge": -0.64, "hydrogen_bonds_accepted": 0, "angle_from_the_leaving_atom": 88}], "other_changing_bonds": [{"atoms": "O4–H18", "length_ang": 1.328, "bond_order": 0.32}, {"atoms": "N9–H25", "length_ang": 1.428, "bond_order": 0.31}, {"atoms": "F12–H18", "length_ang": 1.051, "bond_order": 0.5}, {"atoms": "O13–H16", "length_ang": 1.052, "bond_order": 0.61}, {"atoms": "O13–H25", "length_ang": 1.126, "bond_order": 0.52}, {"atoms": "O14–H16", "length_ang": 1.471, "bond_order": 0.23}]}, {"point": "intermediate 2", "what": "an adduct", "molecules": "Si₂H₈PNO₆F⁻ + HF + 3 H₂O", "free_energy_at_25_C_kJ_per_mol": {"ωB97M-V": -39.3, "PBE0-D3(BJ)": -44.4, "r²SCAN-D4": -52.5, "LC-ωPBE-D3(BJ)": -37.4, "ωB97M-V in C-PCM": -42.2}, "energy_without_thermal_terms_by_ωB97M-V_kJ_per_mol": -129.9, "centre": "Si6", "centre's_charge": 1.9, "centre's_neighbours": [{"atoms": "Si6–N9", "group": "NH₂(Si), which leaves", "length_ang": 1.953, "bond_order": 0.43, "charge": -0.96, "hydrogen_bonds_accepted": 0}, {"atoms": "Si6–O5", "group": "O(P)", "length_ang": 1.678, "bond_order": 0.64, "charge": -0.98, "hydrogen_bonds_accepted": 0, "angle_from_the_leaving_atom": 91}, {"atoms": "Si6–O7", "group": "OH", "length_ang": 1.676, "bond_order": 0.69, "charge": -0.88, "hydrogen_bonds_accepted": 1, "angle_from_the_leaving_atom": 86}, {"atoms": "Si6–O8", "group": "OH", "length_ang": 1.663, "bond_order": 0.73, "charge": -0.91, "hydrogen_bonds_accepted": 0, "angle_from_the_leaving_atom": 87}, {"atoms": "Si6–F11", "group": "F", "length_ang": 1.7, "bond_order": 0.52, "charge": -0.64, "hydrogen_bonds_accepted": 0, "angle_from_the_leaving_atom": 178}]}, {"point": "saddle 3", "what": "Between the two ends of its descents, Si6–N9 breaks.", "unstable_mode_per_cm": "96i", "that_mode_mostly_changes": ["Si6–N9"], "free_energy_at_25_C_kJ_per_mol": {"ωB97M-V": -24.7, "PBE0-D3(BJ)": -27.0, "r²SCAN-D4": -38.0, "LC-ωPBE-D3(BJ)": -15.4, "ωB97M-V in C-PCM": -30.4}, "energy_without_thermal_terms_by_ωB97M-V_kJ_per_mol": -110.0, "centre": "Si6", "centre's_charge": 1.96, "centre's_neighbours": [{"atoms": "Si6–N9", "group": "NH₂(Si), which leaves", "length_ang": 2.563, "bond_order": 0.16, "charge": -1.0, "hydrogen_bonds_accepted": 0}, {"atoms": "Si6–O5", "group": "O(P)", "length_ang": 1.634, "bond_order": 0.69, "charge": -0.98, "hydrogen_bonds_accepted": 0, "angle_from_the_leaving_atom": 82}, {"atoms": "Si6–O7", "group": "OH", "length_ang": 1.648, "bond_order": 0.72, "charge": -0.88, "hydrogen_bonds_accepted": 1, "angle_from_the_leaving_atom": 77}, {"atoms": "Si6–O8", "group": "OH", "length_ang": 1.618, "bond_order": 0.8, "charge": -0.93, "hydrogen_bonds_accepted": 0, "angle_from_the_leaving_atom": 83}, {"atoms": "Si6–F11", "group": "F", "length_ang": 1.641, "bond_order": 0.58, "charge": -0.61, "hydrogen_bonds_accepted": 0, "angle_from_the_leaving_atom": 176}]}, {"point": "the products' complex", "molecules": "SiH₃PO₆F⁻ + SiH₆N⁺ + F⁻ + 3 H₂O", "free_energy_at_25_C_kJ_per_mol": {"ωB97M-V": -62.2, "PBE0-D3(BJ)": -73.2, "r²SCAN-D4": -84.5, "LC-ωPBE-D3(BJ)": -59.7, "ωB97M-V in C-PCM": -64.0}, "energy_without_thermal_terms_by_ωB97M-V_kJ_per_mol": -148.7, "centre": "Si6", "centre's_charge": 1.99, "centre's_neighbours": [{"atoms": "Si6–N9", "group": "NH₃(Si), which leaves", "length_ang": 4.163, "bond_order": 0, "charge": -0.8, "hydrogen_bonds_accepted": 0}, {"atoms": "Si6–O5", "group": "O(P)", "length_ang": 1.632, "bond_order": 0.71, "charge": -1.0, "hydrogen_bonds_accepted": 0}, {"atoms": "Si6–O7", "group": "OH", "length_ang": 1.605, "bond_order": 0.82, "charge": -0.95, "hydrogen_bonds_accepted": 0}, {"atoms": "Si6–O8", "group": "OH", "length_ang": 1.619, "bond_order": 0.78, "charge": -0.93, "hydrogen_bonds_accepted": 0}, {"atoms": "Si6–F12", "group": "F", "length_ang": 1.614, "bond_order": 0.61, "charge": -0.59, "hydrogen_bonds_accepted": 0}]}], "barrier": {"at_25_C_kJ_per_mol": {"ωB97M-V": 31.8, "PBE0-D3(BJ)": 31.8, "r²SCAN-D4": 28.4, "LC-ωPBE-D3(BJ)": 26.7, "ωB97M-V in C-PCM": 44.2}, "range_over_the_methods_kJ_per_mol": 17.5, "that_range_as_percent_of_ωB97M-V's_barrier": 55, "by_ωB97M-V_it_runs": "from intermediate 1 to saddle 2", "its_parts_by_ωB97M-V_kJ_per_mol": {"energy_in_a_vacuum": 77.9, "the_continuum": -47.2, "zero_point_energy": -4.6, "thermal_enthalpy": -4.7, "minus_T_times_entropy": 10.3}, "the_same_rise_by_the_structures'_B3LYP-D4_kJ_per_mol": 24.5}, "rates": [{"celsius": 25, "barrier_by_ωB97M-V_kJ_per_mol": 31.8, "log10_of_the_rate_per_second_with_1_mol_per_L_of_etchant": {"ωB97M-V": 7.2, "PBE0-D3(BJ)": 7.2, "r²SCAN-D4": 7.8, "LC-ωPBE-D3(BJ)": 8.1, "ωB97M-V in C-PCM": 5.1}}, {"celsius": 80, "barrier_by_ωB97M-V_kJ_per_mol": 33.3, "log10_of_the_rate_per_second_with_1_mol_per_L_of_etchant": {"ωB97M-V": 7.9, "PBE0-D3(BJ)": 8.2, "r²SCAN-D4": 8.7, "LC-ωPBE-D3(BJ)": 8.7, "ωB97M-V in C-PCM": 6.1}}], "another_path": {"mechanism": "associative: the centre takes a new group, and the bond breaks afterwards", "points": ["the reactants' complex", {"point": "saddle 4", "what": "Between the two ends of its descents, Si6–F11 forms.", "unstable_mode_per_cm": "141i", "that_mode_mostly_changes": ["Si6–F11"], "free_energy_at_25_C_kJ_per_mol": {"ωB97M-V": 16.7, "PBE0-D3(BJ)": 10.7, "r²SCAN-D4": -0.3, "LC-ωPBE-D3(BJ)": 18.7, "ωB97M-V in C-PCM": 15.0}, "energy_without_thermal_terms_by_ωB97M-V_kJ_per_mol": -70.1, "centre": "Si6", "centre's_charge": 1.89, "centre's_neighbours": [{"atoms": "Si6–N9", "group": "NH₂(Si), which leaves", "length_ang": 1.832, "bond_order": 0.55, "charge": -0.97, "hydrogen_bonds_accepted": 0}, {"atoms": "Si6–O5", "group": "O(P)", "length_ang": 1.635, "bond_order": 0.69, "charge": -0.98, "hydrogen_bonds_accepted": 0, "angle_from_the_leaving_atom": 98}, {"atoms": "Si6–O7", "group": "OH", "length_ang": 1.61, "bond_order": 0.83, "charge": -0.91, "hydrogen_bonds_accepted": 0, "angle_from_the_leaving_atom": 100}, {"atoms": "Si6–O8", "group": "OH", "length_ang": 1.628, "bond_order": 0.77, "charge": -0.9, "hydrogen_bonds_accepted": 0, "angle_from_the_leaving_atom": 98}, {"atoms": "Si6–F11", "group": "F", "length_ang": 2.449, "bond_order": 0.15, "charge": -0.67, "hydrogen_bonds_accepted": 2, "angle_from_the_leaving_atom": 174}]}, "intermediate 2", "saddle 3", "the products' complex"], "barrier_at_25_C_kJ_per_mol": {"ωB97M-V": 30.7, "PBE0-D3(BJ)": 36.7, "r²SCAN-D4": 30.5, "LC-ωPBE-D3(BJ)": 31.1, "ωB97M-V in C-PCM": 34.5}}, "net_reaction": {"about": "That bond's reaction with the neutral reagent, between separate molecules in the continuum with no explicit water, each at 1 mol/L but for water, which is pure. Against eight measured equilibria, ωB97M-V's net reactions are 28 kJ/mol (109%) too favourable for the four in which HF replaces a borate's OH, and 6 (47%) off on average for the rest. Against the NBS tables (Wagman et al., J. Phys. Chem. Ref. Data 11, Suppl. 2, 1982), ωB97M-V in SMD hydrates a lone HF 14 kJ/mol (43%) too weakly, and a water 4 kJ/mol (16%) too strongly, which by itself makes the side with HF too high.", "smiles": "F + O=P(O)(O)O[Si](O)(O)N[SiH3] >> N[SiH3] + O=P(O)(O)O[Si](O)(O)F", "free_energy_at_25_C_kJ_per_mol": {"ωB97M-V": -62.4, "PBE0-D3(BJ)": -58.3, "r²SCAN-D4": -68.1, "LC-ωPBE-D3(BJ)": -56.4, "CCSD(T)": -63.2, "ωB97M-V in C-PCM": -62.5}, "energy_without_thermal_terms_by_ωB97M-V_kJ_per_mol": -48.9}, "starts_in_the_search": 9233, "series": ["Si(OH)₂R–NHSiH₃, in which what changes is the group R on the centre", "Si(OPO(OH)₂)(OH)₂–NHSiH₃ with each etchant"], "structures_ang": {"the separate cluster": ["O -1.229 -2.379 0.938", "P -1.022 -1.959 -0.573", "O -1.813 -2.811 -1.470", "O 0.541 -1.938 -0.850", "O -1.355 -0.430 -0.660", "Si -0.827 0.918 0.184", "O -0.561 0.235 1.651", "O -2.023 2.013 0.113", "N 0.556 1.636 -0.457", "Si 2.231 1.179 -0.323", "H -0.925 -1.688 1.571", "H 0.982 -2.806 -0.837", "H -0.129 0.725 2.366", "H -2.939 1.748 0.288", "H 0.372 2.398 -1.115", "H 2.731 0.523 -1.558", "H 3.053 2.390 -0.082", "H 2.358 0.244 0.815"], "the reactants' complex": ["O 0.110 0.169 3.493", "P 0.260 0.703 2.125", "O 1.777 0.816 1.726", "O -0.420 2.101 1.951", "O -0.422 -0.191 1.020", "Si -0.213 -1.502 0.023", "O 1.060 -2.394 0.505", "O -0.009 -0.949 -1.503", "N -1.682 -2.328 0.184", "Si -3.097 -1.809 1.049", "F 3.407 -1.797 -0.691", "F 2.434 -0.260 -2.122", "O 2.261 1.870 -0.608", "O -1.738 1.199 -1.995", "O -0.292 2.951 -0.448", "H -2.572 0.954 -1.564", "H -0.413 2.473 0.983", "H 1.954 -2.227 0.127", "H 0.896 -0.668 -1.806", "H -1.780 -3.200 -0.337", "H -3.595 -0.500 0.555", "H -2.838 -1.673 2.504", "H -4.141 -2.840 0.834", "H -0.858 2.362 -1.009", "H 3.016 -1.096 -1.366", "H 1.987 1.240 0.827", "H 3.065 2.408 -0.672", "H -1.164 0.406 -1.897", "H 2.377 1.115 -1.244", "H 0.630 2.667 -0.644"], "saddle 1": ["O 0.256 -0.201 3.473", "P 0.305 0.631 2.251", "O 1.747 1.236 2.069", "O -0.722 1.817 2.297", "O -0.051 -0.114 0.924", "Si 0.360 -1.470 0.004", "O 1.533 -2.113 0.964", "O 0.923 -0.663 -1.326", "N -1.186 -2.182 -0.076", "Si -2.658 -1.543 0.573", "F 0.909 -3.351 -1.211", "F 1.582 -2.570 -3.260", "O 2.045 2.973 0.170", "O 0.322 1.949 -1.657", "O -1.689 2.606 0.046", "H 0.314 2.197 -2.593", "H -1.096 2.135 1.397", "H 1.913 -2.928 0.603", "H 1.183 -1.166 -2.121", "H -1.257 -3.049 -0.606", "H -3.020 -0.224 -0.009", "H -2.605 -1.374 2.047", "H -3.734 -2.511 0.243", "H -2.457 2.046 -0.148", "H 1.285 -3.016 -2.346", "H 1.868 1.909 1.313", "H 1.474 2.664 -0.579", "H 0.523 0.979 -1.623", "H 2.950 2.968 -0.177", "H -1.017 2.367 -0.643"], "intermediate 1": ["O 1.913 0.746 -1.498", "P 0.750 -0.204 -1.365", "O 1.206 -1.677 -1.069", "O 0.042 -0.269 -2.761", "O -0.236 0.255 -0.288", "Si -1.474 -0.187 0.964", "O -0.216 -0.433 2.064", "O -1.920 -1.528 0.036", "N -2.188 1.364 0.716", "Si -1.696 2.607 -0.375", "F -2.643 -0.596 2.169", "F 3.104 1.769 0.300", "O -2.332 -1.268 -2.604", "O 1.923 -1.964 1.360", "O 4.106 -0.337 1.735", "H 1.550 -1.835 -0.107", "H -0.902 -0.659 -2.760", "H -0.538 -0.678 2.944", "H -2.602 -2.068 0.463", "H -3.003 1.572 1.289", "H -2.657 3.730 -0.193", "H -1.750 2.210 -1.806", "H -0.336 3.143 -0.110", "H 3.821 0.453 1.225", "H -3.007 -0.590 -2.764", "H -2.305 -1.386 -1.618", "H 1.181 -1.421 1.727", "H 2.737 -1.423 1.511", "H 2.570 1.325 -0.465", "H 4.901 -0.653 1.280"], "saddle 2": ["O -0.883 1.688 -2.827", "P -0.979 1.430 -1.259", "O -2.431 1.354 -0.881", "O -0.199 2.542 -0.532", "O -0.242 0.084 -1.023", "Si 1.162 -0.617 -0.172", "O 1.626 0.813 0.536", "O 1.781 -1.069 -1.672", "N 0.037 -1.703 0.705", "Si 0.571 -3.269 1.325", "F 2.471 -1.418 0.629", "F -1.026 3.665 1.395", "O -0.893 -0.357 2.665", "O -2.521 1.372 1.814", "O 1.374 0.660 -3.742", "H -1.562 0.368 2.301", "H 1.085 1.583 0.257", "H -0.675 3.175 0.534", "H 2.627 -1.537 -1.621", "H -0.850 -1.783 0.199", "H 1.329 -3.091 2.582", "H -0.664 -4.038 1.620", "H 1.374 -4.032 0.342", "H 1.558 -0.018 -3.042", "H -0.452 -0.937 1.808", "H -0.171 0.116 3.115", "H -2.082 2.242 1.919", "H -2.587 1.285 0.823", "H -0.030 1.337 -3.234", "H 1.255 0.156 -4.562"], "intermediate 2": ["O 0.428 -3.096 0.674", "P 1.100 -1.698 0.367", "O 2.492 -1.798 0.965", "O 1.013 -1.336 -1.090", "O 0.285 -0.645 1.225", "Si -0.839 0.593 1.087", "O -2.117 0.408 0.019", "O -0.504 2.009 1.893", "N 0.147 1.349 -0.420", "Si -0.673 2.581 -1.436", "F -1.747 -0.026 2.384", "F 4.020 0.006 1.045", "O -1.925 -3.451 -0.422", "O -1.545 -1.365 -2.119", "O 2.668 2.329 0.637", "H 1.038 1.732 -0.040", "H -0.583 -1.382 -1.900", "H -2.927 0.059 0.421", "H -0.878 2.054 2.784", "H 0.446 0.548 -1.004", "H 0.379 3.448 -2.015", "H -1.404 1.882 -2.510", "H -1.579 3.382 -0.593", "H 3.177 1.506 0.814", "H 3.323 -0.796 0.999", "H -0.480 -3.250 0.251", "H -1.895 -2.752 -1.128", "H -1.886 -0.680 -1.506", "H -1.993 -4.295 -0.894", "H 2.460 2.682 1.515"], "saddle 3": ["O 0.474 -3.194 0.669", "P 1.073 -1.797 0.232", "O 2.493 -1.771 0.759", "O 0.888 -1.545 -1.234", "O 0.245 -0.733 1.079", "Si -0.840 0.475 1.263", "O -2.077 0.533 0.175", "O -0.250 1.837 1.907", "N 0.317 1.354 -0.848", "Si -0.635 2.511 -1.741", "F -1.676 -0.096 2.554", "F 3.580 0.147 1.638", "O -1.968 -3.537 -0.225", "O -1.765 -1.401 -1.909", "O 2.270 2.488 1.259", "H 1.204 1.722 -0.496", "H -0.784 -1.454 -1.808", "H -2.951 0.322 0.542", "H 0.660 2.144 1.649", "H 0.520 0.477 -1.337", "H 0.188 3.320 -2.683", "H -1.659 1.786 -2.525", "H -1.282 3.454 -0.797", "H 2.792 1.671 1.430", "H 3.080 -0.691 1.244", "H -0.460 -3.374 0.322", "H -2.014 -2.802 -0.893", "H -2.003 -0.671 -1.304", "H -2.095 -4.354 -0.731", "H 2.675 3.177 1.808"], "the products' complex": ["O 0.598 -1.183 -0.403", "P 0.982 -1.330 1.060", "O 2.408 -0.969 1.376", "O 0.615 -2.732 1.620", "O 0.019 -0.336 1.908", "Si -0.774 1.077 1.713", "O -2.235 0.897 1.073", "O 0.096 2.161 0.883", "N 1.485 0.947 -1.782", "Si 0.066 1.954 -2.350", "F -1.680 -3.255 1.851", "F -0.956 1.629 3.218", "O -1.584 -1.695 -1.863", "O 2.716 1.653 0.767", "O -3.049 -1.486 0.461", "H 2.107 0.669 -2.551", "H -0.475 -2.979 1.719", "H -2.572 -0.038 0.853", "H 1.089 2.110 0.946", "H 1.159 0.054 -1.288", "H 0.355 3.352 -1.988", "H -1.137 1.415 -1.702", "H 0.029 1.764 -3.814", "H 2.075 1.423 -1.074", "H -1.520 -2.599 -2.205", "H -0.759 -1.559 -1.327", "H 2.738 0.698 1.051", "H 3.416 2.110 1.256", "H -2.569 -2.150 1.025", "H -2.643 -1.603 -0.432"], "saddle 4": ["O 0.241 -2.551 -0.032", "P -0.127 -1.700 -1.235", "O 0.991 -1.859 -2.342", "O -1.480 -1.905 -1.828", "O -0.005 -0.162 -0.795", "Si 1.023 0.840 -0.013", "O 1.795 0.250 1.271", "O 1.693 2.000 -0.938", "N -0.238 1.872 0.824", "Si -1.180 3.068 -0.185", "F 2.695 -0.362 -1.339", "F -0.648 -2.229 2.153", "O -3.395 -0.409 -0.561", "O 3.678 -1.567 0.722", "O -2.099 0.096 1.810", "H 1.809 -1.317 -2.057", "H -0.266 -2.366 1.188", "H 2.493 -0.455 1.176", "H 2.385 1.645 -1.524", "H -0.936 1.200 1.270", "H -0.330 4.261 -0.345", "H -1.475 2.402 -1.465", "H -2.407 3.364 0.578", "H -2.616 -0.110 0.992", "H -2.750 -0.980 -1.049", "H -4.200 -0.943 -0.488", "H 3.321 -2.467 0.777", "H 3.446 -1.251 -0.191", "H -1.611 -0.731 2.008", "H 0.194 2.367 1.618"]}, "run_times": ["search by a learned potential (OrbMol-v2) plus a model of solvation (30 atoms): 810 s on 32 vCPUs (AMD EPYC).", "convergence of saddles, with the descents to their ends, by B3LYP-D4 in C-PCM water, in PySCF, 4 runs (30 atoms): 539 to 1,136 s each on 16 vCPUs (AMD EPYC).", "relaxation of the lowest candidates by B3LYP-D4 in C-PCM water, in PySCF, 4 runs (30 atoms): 526 to 869 s each on 16 vCPUs (AMD EPYC, Intel Xeon).", "vibrations by B3LYP-D4 in C-PCM water, in PySCF, 8 runs (30 atoms): 717 to 1,062 s each on 32 vCPUs (AMD EPYC, Intel Xeon).", "search by a learned potential (OrbMol-v2) plus a model of solvation, 3 runs (12 to 18 atoms): 104 to 333 s each on 16 vCPUs (AMD EPYC, Intel Xeon).", "relaxation of the lowest candidates by B3LYP-D4 in C-PCM water, in PySCF (18 atoms): 240 s on 8 vCPUs (AMD EPYC).", "vibrations by B3LYP-D4 in C-PCM water, in PySCF, 2 runs (13 to 18 atoms): 157 to 286 s each on 16 vCPUs (AMD EPYC, Intel Xeon).", "relaxation of the lowest candidates by B3LYP-D4 in C-PCM water, in PySCF, 4 runs (2 to 13 atoms): 12 to 359 s each on 4 vCPUs (AMD EPYC).", "vibrations by B3LYP-D4 in C-PCM water, in PySCF, 3 runs (2 to 12 atoms): 7 to 189 s each on 4 vCPUs (AMD EPYC).", "search by a learned potential (OrbMol-v2) plus a model of solvation, 2 runs (2 to 7 atoms): 11 to 22 s each on 4 vCPUs (AMD EPYC).", "def2-TZVPD single points in PySCF, in four functionals in SMD water, and in ωB97M-V also in C-PCM and a vacuum, 8 runs (30 atoms): 727 to 920 s each on 8 vCPUs (AMD EPYC, Intel Xeon).", "def2-TZVPD single points in PySCF, in four functionals in SMD water, and in ωB97M-V also in C-PCM and a vacuum, 5 runs (2 to 18 atoms): 11 to 383 s each on 4 vCPUs (AMD EPYC, Intel Xeon)."]}